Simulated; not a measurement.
{"formula": "LiAg3HfS4", "space_group": "P-43m", "property": "spin–orbit splittings at the band edges", "method": {"name": "r²SCAN with spin–orbit coupling", "program": "dft", "known_error": "In our tests on 11 semiconductors with no atom heavier than tellurium, r²SCAN's split-off energies were typically 5% under the measured ones (in Carrier and Wei, arXiv:cond-mat/0403409), while its gaps are usually too narrow, and its spin splittings have had only one test against measurement (Sakano et al., arXiv:1205.3005)."}, "notes": ["The bands, and so the gap, were made self-consistent with spin–orbit coupling, with no atom moved.", "The remaining notes are on the crystal's structure and ground state.", "r²SCAN puts Cu's and Ag's filled d levels too high, so such a compound's gap is typically 0.6 to 1.1 eV too narrow, and can close."], "values": {"r²SCAN_gap_without_the_coupling_eV": 1.83, "r²SCAN_gap_with_the_coupling_eV": 1.78, "valence_top_at": "R", "conduction_bottom_at": "Γ", "valence_split_off_energy_eV": 0.067, "valence_spin_splitting_meV": 0, "valence_spin_splitting_coefficient_α_eV_Å": "under 0.05", "conduction_spin_splitting_meV": 0, "conduction_spin_splitting_coefficient_α_eV_Å": "under 0.05"}, "structure": {"cell": {"a": 6.007}, "sites": [["Li", "1a", 0, 0, 0], ["Ag", "3c", 0, 0.5, 0.5], ["Hf", "1b", 0.5, 0.5, 0.5], ["S", "4e", 0.2659, 0.2659, 0.2659]], "relaxed_in": "r²SCAN", "starting_structure": "a calculated one from the Open Quantum Materials Database"}, "ground_state": {"method": "r²SCAN", "program": "dft", "energy_above_hull_meV_per_atom": 98, "magnetic_order": "none"}, "notes_on_the_results": {"notes": ["Without the coupling, the valence edge at R is a threefold level. With it, the edge there is twofold, counting spins, and a fourfold level lies 67 meV lower, which is the split-off energy. The coupling has the reverse of its sign in p orbitals, so papers often give this energy a minus sign.", "Without the coupling, the conduction edge isn't a threefold level that lies clear of the other bands, so it gets no split-off energy.", "Spins at the valence edge: the band's two branches lie within 1 meV of each other. Near R they have no splitting that is linear in k, or one with a coefficient under 0.05 eV Å.", "Spins at the conduction edge: the band's two branches lie within 1 meV of each other. Near Γ they have no splitting that is linear in k, or one with a coefficient under 0.05 eV Å."]}, "run_times": {"this_property": ["r²SCAN+SOC single point with band energies (9 atoms, 54 k-points, with a search for the band edges over many further k-points): 33 s on 16 vCPUs (Intel Xeon)."]}}